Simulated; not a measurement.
{"formula": "BaRhAgSn2", "space_group": "I-4m2", "property": "optical response and colour of a metal", "method": {"name": "r²SCAN", "program": "dft", "known_error": "In our tests on 21 metals, its reflectance near 633 nm missed the measured one by 4 percentage points in the median, but by 19 to 28 in copper, TiN and AuAl₂, and in an earlier test by 38 in VN."}, "notes": ["The spectrum is that of independent particles, without local fields or spin–orbit coupling. The free electrons' damping isn't calculated, but taken as 0.1 eV. The transitions between bands are smeared by 0.1 eV, and their lifetimes, which would smooth peaks and dips, are left out.", "A reflectance is a flat surface's at normal incidence, and the colour is that of its mirror reflection in daylight. They and ε are means over polarisations. The film is free-standing and has that mean ε, and the sunlight is AM1.5G. The sphere is far smaller than the wavelength, and a value for a range is a mean over photon energy. The dip is the lowest clear local minimum from 390 to 750 nm, and its place is only rough.", "r²SCAN puts the filled d bands of Ag too high, so any transitions from them begin too low, in a true metal by some tenths of an eV.", "The lowest plasmon is taken as the first energy at which ε₁ rises through zero with an ε₂ under 2, or under 5 if that zero is sharp. The strongest peak of energy loss can lie far higher. Over 8 eV ε₁ often grazes zero, so the plasmon can be many eV wide, and another zero could have counted. Its energy hasn't been tested against measurement."], "structure": {"cell": {"a": 4.774, "c": 11.256}, "sites": [["Ba", "2a", 0, 0, 0], ["Rh", "2c", 0, 0.5, 0.25], ["Ag", "2d", 0, 0.5, 0.75], ["Sn", "4e", 0, 0, 0.3623]], "relaxed_in": "r²SCAN", "starting_structure": "a calculated one from the Open Quantum Materials Database"}, "values": {"unscreened_plasma_energy_of_free_electrons_eV": 4.41, "least_unscreened_plasma_energy_over_polarisations_eV": 4.26, "polarisation_of_plasmon_and_onset": "none, as they are those of the mean ε", "lowest_plasmon_eV": 11.23, "interband_onset_eV": null, "reflectance_percent": {"450 nm": 42, "550 nm": 38, "633 nm": 39, "650 nm": 40}, "permittivity_at_633_nm": {"ε1": 0.47, "ε2": 9.0}, "dip_in_reflectance": {"wavelength_nm": 600, "reflectance_percent": 36}, "interband_ε2": {"0.5 eV": 34, "0.75 eV": 19, "1 eV": 16, "1.25 eV": 14, "1.5 eV": 9.2, "2 eV": 8.4, "3 eV": 9.7, "5 eV": 7.5}, "colour_CIELAB": {"L*": 68, "a*": 0, "b*": -4, "C*": 4}, "sunlight_absorbed_by_an_opaque_piece_percent": 47, "daylight_through_a_10_nm_film_percent": 41, "width_of_hyperbolic_range_eV": 0.0, "absorption_of_a_small_sphere_in_water_um2_per_um3": {"400 to 700 nm": 21, "700 to 1350 nm": 11}, "mean_interband_ε2_from_800_to_2500_nm": 17}, "ground_state": {"method": "r²SCAN", "program": "dft", "energy_above_hull_meV_per_atom": 105, "magnetic_order": "none"}, "notes_on_the_results": {"notes": ["The free electrons' plasma energy is 4.41 eV (4.5 across c and 4.3 along c). The mean ε₁ first rises through zero at 1.81 eV, but with an ε₂ of 9.2 that is too damped to count as a plasmon. The lowest zero that is sharp, or has little loss, is the plasmon at 11.23 eV.", "Up to 8 eV, the mean ε₂ of the transitions between bands has a local peak of 11 at 2.6 eV. It is already over 1 at 0.3 eV, the lowest energy that is looked at, so no onset is given. A clear window, in which it stays under 1 just above the plasmon, is looked for only where the plasmon lies under 5 eV.", "At 633 nm, by axis, ε is −0.18 + 10i across c and 1.8 + 6.1i along c. Depending on the polarisation, it reflects 43% across c and 29% along c, a contrast of 14 points.", "Between 0.5 and 5 eV, a small sphere of it in water absorbs with its most prominent peak at 3.32 eV, where its cross-section for each volume is 41 μm² per μm³ and ε is −1.5 + 6.9i for the polarisation that absorbs most. By 5 eV that cross-section has risen further, to 56. The sphere's plasmon needs ε₁ near −3.5 and a small ε₂.", "From 5.15 eV to 5.46 eV, ε₁ is negative for one polarisation and positive for another, and that is the widest of several such stretches. But to count as hyperbolic it has to be larger in size than ε₂ in both, and no such range is 0.05 eV wide. Within that stretch it comes nearest at 5.36 eV, where ε is −0.46 + 7.4i across c and 0.33 + 6.6i along c."]}, "run_times": {"this_property": ["r²SCAN single point with independent-particle optics (5 atoms, 512 k-points, 85 bands, k·p interpolation between the k-points): 50 s on 4 vCPUs (AMD EPYC)."]}}